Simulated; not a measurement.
{"formula": "GeAs2Te4", "space_group": "R-3m", "property": "quasiparticle band gap", "method": {"name": "G₀W₀ from HSE06, without phonons or spin–orbit coupling, but for the values that name the coupling", "program": "dft", "known_error": "In our tests on six crystals whose gaps in r²SCAN are too narrow to start from, G₀W₀ from HSE06 without spin–orbit coupling was 0.1 to 0.5 eV wider than the measured gap."}, "notes": ["For the gap with spin–orbit coupling, each band edge is moved as the coupling moves it in r²SCAN.", "The DFT code gives the quasiparticle levels, and our own scripts extrapolate them in plane waves and k-points and interpolate them onto a denser mesh of k-points.", "Coordinates of k are in the reciprocal axes of the conventional cell.", "The remaining notes are on the crystal's structure and ground state.", "The ground state's two gaps alone don't show whether spin–orbit coupling has inverted the bands."], "values": {"band_gap_eV": 0.4, "gap_type": "indirect", "valence_top_at": "near k = (0.16, 0, 0.8)", "conduction_bottom_at": "near k = (0, 0.07, 0.44)", "least_direct_gap_eV": 0.63, "least_direct_gap_at": "near k = (0.15, 0, 0.84)", "numerical_error_eV": 0.06, "quasiparticle_weight_at_valence_top": 0.77, "quasiparticle_weight_at_conduction_bottom": 0.78, "gap_between_the_same_states_in_HSE06_eV": 0.42, "gap_between_the_same_states_with_bare_exchange_eV": 3.0, "band_gap_with_spin_orbit_eV": 0.32, "conduction_bottom_with_spin_orbit_at": "zone-boundary point k = (0, 0, 1.5)", "least_direct_gap_with_spin_orbit_eV": 0.5}, "structure": {"cell": {"a": 4.094, "c": 39.769}, "sites": [["Ge", "3a", 0, 0, 0], ["As", "6c", 0, 0, 0.4237], ["Te", "6c", 0, 0, 0.1295], ["Te", "6c", 0, 0, 0.2896]], "relaxed_in": "r²SCAN+rVV10", "starting_structure": "a calculated one from the Materials Project"}, "ground_state": {"method": "r²SCAN+rVV10", "program": "dft", "energy_above_hull_meV_per_atom": 22, "band_gap_eV": 0.25, "band_gap_with_spin_orbit_eV": 0.1, "magnetic_order": "none"}, "notes_on_the_results": {"notes": ["At their nearest, the two edges' k-points lie 0.25 Å⁻¹ apart.", "On 432 k-points, with the screening and the empty bands cut off at 100 eV, G₀W₀'s gap is an unconverged 0.36 eV. Extrapolating the mesh, from 128 and 432 points, changes that by 0.00 eV. Extrapolating the basis, by runs with harder PAW files and cutoffs of up to 260 eV on a coarser mesh, and by a remainder that is fitted to higher cutoffs in small cells, changes it by +0.05 eV. An edge lies between the mesh's points, where the correction is interpolated. The numerical error is about ±0.06 eV, mostly from the basis.", "G₀W₀ was first run on three k-meshes, to place the band edges. The finest of those is the coarser of the final two. The last mesh was chosen to come near the edges, and near the ground state's least direct gap. The times include all four, and that of 128 points twice. The extrapolation compares the final two only at the k-points that both have. The coarser mesh's other points keep its own levels, moved by that comparison.", "With the coupling, r²SCAN's least direct gap is 0.24 eV. Its bands are taken not to be inverted, since the states on the gap's two sides don't exchange their weights on the elements."]}, "run_times": {"this_property": ["G₀W₀@HSE06 quasiparticle energies with their ground state, 3 runs (7 atoms, 491 bands, 100 eV screening cutoff): from 15 s (4 k-points) to 5.0 min (128 k-points) on 4 vCPUs, summing to 6.0 min.", "G₀W₀@HSE06 quasiparticle energies with their ground state, 5 runs (7 atoms): from 29 s (4 k-points, 524 bands, 105 eV screening cutoff) to 6.2 min (432 k-points, 491 bands, 100 eV screening cutoff) on 16 vCPUs, summing to 8.5 min.", "G₀W₀@HSE06 quasiparticle energies with their ground state (7 atoms, 128 k-points, 491 bands, 100 eV screening cutoff): 73 s on 60 vCPUs (Intel Xeon).", "r²SCAN+rVV10 single point with band energies, 3 runs (7 atoms, 128 k-points): from 7 s (bands at 16 k-points) to 11 s (bands at 45 k-points) on 4 vCPUs, summing to 25 s.", "r²SCAN single point, 2 runs (7 atoms): 7 s (64 k-points) and 8 s (256 k-points) on 4 vCPUs (AMD EPYC).", "r²SCAN single point with band energies, 7 runs (7 atoms): from 7 s (128 k-points, bands at 4 k-points) to 15 s (128 k-points, bands at 90 k-points) on 4 vCPUs (AMD EPYC), summing to 69 s.", "r²SCAN+SOC single point with band energies (7 atoms, 100 k-points, with a search for the band edges over many further k-points): 14 s on 16 vCPUs (AMD EPYC).", "r²SCAN+SOC single point with band energies (7 atoms, 100 k-points, bands at 9 k-points): 21 s on 4 vCPUs (AMD EPYC).", "Together these used 4.1 vCPU-hours."]}}